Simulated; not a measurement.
{"title": "Co-reactant's ligand exchange, on α-cristobalite SiO₂(101) with 4.9 single silanols per nm²: first GeMe₄ binds at O–H and loses Me as CH₄; and in this step NH₃ replaces the grafted group's Me with NH₂, releasing CH₄", "sort": "co-reactant's ligand exchange", "process": "Steps of this sort occur in a co-reactant's half-cycle of atomic layer deposition. These molecules and this surface are one of many combinations that were calculated for comparison, and need not be a working process.", "equation": "O–GeMe₃* + NH₃ → O–GeMe₂(NH₂)* + CH₄", "notation": "A star marks what is bound to the surface. The atoms before a grafted atom count the surface's hydrogens that its ligands have taken, and it may be bonded to more. Me is methyl.", "surface": "α-cristobalite SiO₂(101) with 4.9 single silanols per nm², carrying the product of O–H* + GeMe₄ → O–GeMe₃* + CH₄. Its Ge atom is bonded to one O of the face's own", "molecules": ["GeMe₄, tetramethylgermane", "NH₃, ammonia", "CH₄, methane"], "series": [{"series": "on α-cristobalite SiO₂(101) with 4.9 single silanols per nm²: first MMe₄ binds at O–H and loses Me as CH₄; and in this step NH₃ replaces the grafted group's Me with NH₂, releasing CH₄", "what_changes": "the central atom M", "here": "Ge"}, {"series": "on α-cristobalite SiO₂(101) with 4.9 single silanols per nm²: first GeL₄ binds at O–H and loses L as HL; and in this step NH₃ replaces the grafted group's L with NH₂, releasing HL", "what_changes": "the ligand L", "here": "Me"}, {"series": "on α-cristobalite SiO₂(101) with 4.9 single silanols per nm²: first GeMe₄ binds at O–H and loses Me as CH₄; and in this step HY replaces the grafted group's Me with Y, releasing CH₄", "what_changes": "the molecule HY", "here": "NH₃"}], "method": {"slab": "The slab was cut from the bulk crystal, with two sheets of tetrahedra. Its lowest layers are held at the bulk's places, and their cut bonds are capped with H. Its top was annealed with the learned potential PET-MAD-S 1.6, and r²SCAN+rVV10 then chose among several forms. The cell has r²SCAN+rVV10's own lattice constants. For this record DFT relaxed all but the 40 held atoms of the slab's 124 (GeSi₃₂C₃H₂₄O₆₄), in a periodic cell of 12.86 by 12.86 Å at 99° (1.63 nm²) that is 25 Å high. Any DFT that went into making the slab beforehand, as for its lattice constants, was done in our DFT code, another plane-wave PAW code.", "dft": "Plane-wave PAW DFT in VASP 6.6.1, with a cutoff of 500 eV, the Γ point alone, Gaussian smearing of 0.01 eV and a dipole correction. Each gas is one molecule in a box, at the same cutoff. The PAW datasets are VASP's C_GW_new, Ge_d, H_GW, N_GW_new, O_GW_new and Si, whose projectors are applied in real space on slabs. Structures were converged on r²SCAN+rVV10's own forces, to 0.03 eV/Å unless a doubt says otherwise, by our optimiser, in which a learned potential only chooses the next point. Each energy is then a single point from a fresh start, with its total moment held at a whole number. Where a closed shell on a slab had orbitals that polarise easily, or a narrow gap, a start with opposed moments was tried too, and a triplet if that won, if the gap was narrow or, in r²SCAN+rVV10, if one atom had filled and empty levels close together. A molecule with a small gap was tried at other total moments. Other methods began from r²SCAN+rVV10's moments, and on a slab kept an open shell's total. The lowest state is given, and that search can miss a lower one. The values in HSE06-D3(BJ), rev-vdW-DF2 and RPBE are such single points on r²SCAN+rVV10's structures, and not those methods' own minima or saddles. RPBE has no dispersion term, so can put a state that dispersion binds, as it does a large adsorbed molecule, far too high. The values on a finer k-mesh are single points on the same structures. Short launches in RPBE start each run, seed its spins, and print the charges of r²SCAN+rVV10's orbitals, which they then hold still. Their energies and forces, of which VASP can warn, aren't used.", "search": "Paths were searched with the potential PET-MAD (PET-MAD-S 1.6, learned from r²SCAN without spin), with D3(BJ) added. From 9 choices of reacting atoms it relaxed 211 poses with the bonds half made, tried to climb from 32 of them to saddles, and drove the bonds from 20 other starts, and found 42 paths, repeats included. The choices were of these sorts: at the grafted Ge, with the molecule's hydrogen going straight to the Me; at the grafted Ge, with the molecule's proton passed on by an OH bonded to one Si. A second learned potential made 165 further searches for saddles and relaxed 200 poses of the adsorbed gas. 5 of the lowest paths were then tried in DFT. The record gives one that runs downhill from the gas if there is one, and otherwise the lowest, preferring those without side reactions. Each saddle has a negative curvature in DFT, and was followed down on both sides. A lower path, or another reaction altogether, may exist. Any barrier between the gas and the path's start wasn't searched for in DFT.", "clusters": "A value “on a cluster” is the slab's in HSE06-D3(BJ), plus the named method's less HSE06-D3(BJ)'s on C3H17GeNO2Si, which is cut from each structure around the reacting atoms, with H on its 4 cut bonds. A gas is its own cluster. Those runs are PySCF's, all-electron and scalar-relativistic (X2C), with density fitting and no counterpoise correction. The functionals are in x2c-TZVPPall with added diffuse functions, and the VV10 and rVV10 terms are evaluated on densities that were converged without them. CCSD(T) is on restricted Hartree–Fock orbitals in x2c-TZVPPall, with a frozen core, and without the empty natural orbitals that MP2 and HSE06 hardly fill. MP2 adds those orbitals and the step to x2c-QZVPPall with diffuse functions, without extrapolating. Whatever the cluster leaves out, such as most of a molecule's binding by dispersion, stays the hybrid's. As a test of the cut, the change from r²SCAN+rVV10 to HSE06-D3(BJ) in the barrier differs by 0.05 eV between cluster and slab, or 2% of that value. In six other cases, ωB97M-V's values on a cluster lay a mean 0.07 eV (6%) from its values on the whole slab in our DFT code, mostly binding more, and 0.19 eV (25%) for one adsorption.", "zero_point_terms": "They are harmonic, from the vibrations of 15 atoms at and around the reacting bonds, with all the others held. Each is for r²SCAN+rVV10's own states, and needn't suit a method whose value is between others. DFT's are from central differences of 0.03 Å, which soften the turning of an X–H, so that a free H₂'s or HF's reads up to about 200i cm⁻¹. "}, "known_errors": ["This sort of step missed our check against measurements. Against 4 measured apparent activation energies, of silanes with silica's OH and of water with Al–CH₃, with zero-point terms added, r²SCAN+rVV10 was off by 0.27 eV on average (31% of their mean size), and too low in 2. On the same structures the error was 0.26 eV (30%) in HSE06-D3(BJ), 0.28 eV (33%) in rev-vdW-DF2, 0.48 eV (56%) in RPBE. Of 5 differences over 0.3 eV between those cases, r²SCAN+rVV10 had the right sign in 3, and was off by 0.45 eV (55%) on average. One reference was measured in supercritical CO₂, and one is our slope through two measured rates. No barrier of a metal precursor, or on a nitride, was checked. As a rough test of energies, one molecule's ligand exchanges in r²SCAN+rVV10 released this share of a whole cycle's measured heat, which includes the film's condensation: 72% for Al₂O₃. These checks, and any counts of repeated searches, are from calculations in our DFT code, another code. On our DFT code's structures for 81 cases, VASP's barriers and energies differed from that code's by a mean 0.016 eV in r²SCAN+rVV10 (1.4% of their mean size), by 0.009 eV or less in HSE06-D3(BJ) and RPBE (under 1%), and by 0.031 eV in rev-vdW-DF2 (3%). In the 38 quickest of 64 cases that were repeated whole, r²SCAN+rVV10's values differed by a median 0.013 eV (1%). But three of those searches ended with another path or site, and had values up to fourfold, or 1.5 eV, apart.", "In 97 random steps of this kind, searched with one potential, a second search with twice the tries found a path more than 0.1 eV lower, or one with no barrier, in 16, where barriers averaged 0.9 eV. Three slower ones hadn't ended, and neither search can find a mechanism that wasn't among its routes.", "In our DFT code, a finer k-mesh moved barriers and reaction energies by under 0.01 eV on average (under 1%), and by 0.17 eV at most.", "Energies are electronic ones, extrapolated to no smearing, with no zero-point, thermal or entropy terms and no spin–orbit coupling. They hold for this slab and coverage, and the slab's size wasn't varied for this case."], "reacting_bonds": {"site_and_mechanism": "at the grafted Ge, with the molecule's proton passed on by an OH bonded to one Si", "bonds_to_form": ["Ge112–N125", "H126–O105", "H109–C113"], "bonds_to_break": ["N125–H126", "O105–H109", "Ge112–C113"]}, "outcome": "One saddle was found on the path.", "values": [{"quantity": "barrier", "definition": "The energy of the saddle less that of the path's start.", "eV": {"r²SCAN+rVV10": 2.29, "CCSD(T) on a cluster": 2.69, "HSE06-D3(BJ)": 2.52, "rev-vdW-DF2": 2.29, "RPBE": 2.66, "ωB97M-V on a cluster": 2.54, "r²SCAN+rVV10 on a finer k-mesh": 2.29}, "agreement": "The slab's 3 methods with dispersion span 0.23 eV, or 10% of r²SCAN+rVV10's value.", "zero_point_term_to_add_eV": {"r²SCAN+rVV10": -0.09}}, {"quantity": "saddle's energy from the gas", "definition": "The energy of the saddle less that of the reactants apart. It's negative where the saddle lies below the gas's level.", "eV": {"r²SCAN+rVV10": 1.59, "CCSD(T) on a cluster": 2.07, "HSE06-D3(BJ)": 1.84, "rev-vdW-DF2": 1.62, "RPBE": 2.33, "ωB97M-V on a cluster": 1.92, "r²SCAN+rVV10 on a finer k-mesh": 1.59}, "agreement": "The slab's 3 methods with dispersion agree on the sign, and span 0.25 eV, or 16% of r²SCAN+rVV10's value. RPBE, without dispersion, has the same sign as r²SCAN+rVV10.", "zero_point_term_to_add_eV": {"r²SCAN+rVV10": 0.0}}, {"quantity": "reverse barrier", "definition": "The energy of the saddle less that of the path's end.", "eV": {"r²SCAN+rVV10": 2.32, "CCSD(T) on a cluster": 2.76, "HSE06-D3(BJ)": 2.54, "rev-vdW-DF2": 2.32, "RPBE": 2.87, "ωB97M-V on a cluster": 2.6, "r²SCAN+rVV10 on a finer k-mesh": 2.32}, "agreement": "The slab's 3 methods with dispersion span 0.22 eV, or 9% of r²SCAN+rVV10's value.", "zero_point_term_to_add_eV": {"r²SCAN+rVV10": -0.05}}, {"quantity": "adsorption energy", "definition": "The energy of the path's start less that of the reactants apart. It's negative where the gas binds, before it reacts. Only places near the reacting sites were searched.", "eV": {"r²SCAN+rVV10": -0.7, "CCSD(T) on a cluster": -0.61, "HSE06-D3(BJ)": -0.68, "rev-vdW-DF2": -0.67, "RPBE": -0.33, "ωB97M-V on a cluster": -0.62, "r²SCAN+rVV10 on a finer k-mesh": -0.7}, "agreement": "The slab's 3 methods with dispersion agree on the sign, and span 0.03 eV, or 4% of r²SCAN+rVV10's value. RPBE, without dispersion, has the same sign as r²SCAN+rVV10.", "zero_point_term_to_add_eV": {"r²SCAN+rVV10": 0.08}}, {"quantity": "reaction energy", "definition": "The energy of the products apart less that of the reactants apart. It's negative where the step releases energy. The surface after was relaxed from this path's end, and may not be in its lowest form.", "eV": {"r²SCAN+rVV10": -0.63, "CCSD(T) on a cluster": -0.58, "HSE06-D3(BJ)": -0.6, "rev-vdW-DF2": -0.61, "RPBE": -0.58, "ωB97M-V on a cluster": -0.58, "r²SCAN+rVV10 on a finer k-mesh": -0.63}, "agreement": "The slab's 3 methods with dispersion agree on the sign, and span 0.03 eV, or 5% of r²SCAN+rVV10's value. RPBE, without dispersion, has the same sign as r²SCAN+rVV10.", "zero_point_term_to_add_eV": {"r²SCAN+rVV10": 0.02}}, {"quantity": "reaction energy before anything leaves", "definition": "The energy of the path's end less that of the reactants apart.", "eV": {"r²SCAN+rVV10": -0.73, "CCSD(T) on a cluster": -0.68, "HSE06-D3(BJ)": -0.7, "rev-vdW-DF2": -0.7, "RPBE": -0.54, "ωB97M-V on a cluster": -0.68, "r²SCAN+rVV10 on a finer k-mesh": -0.73}, "agreement": "The slab's 3 methods with dispersion agree on the sign, and span 0.03 eV, or 4% of r²SCAN+rVV10's value. RPBE, without dispersion, has the same sign as r²SCAN+rVV10.", "zero_point_term_to_add_eV": {"r²SCAN+rVV10": 0.04}}, {"quantity": "desorption energy of what leaves", "definition": "The energy of the products apart less that of the path's end. It includes the surface's relaxation afterwards, and no barrier to it was searched for.", "eV": {"r²SCAN+rVV10": 0.1, "CCSD(T) on a cluster": 0.1, "HSE06-D3(BJ)": 0.11, "rev-vdW-DF2": 0.09, "RPBE": -0.04, "ωB97M-V on a cluster": 0.1, "r²SCAN+rVV10 on a finer k-mesh": 0.1}, "agreement": "The slab's 3 methods with dispersion agree on the sign, and span 0.02 eV. RPBE, without dispersion, has the opposite sign to r²SCAN+rVV10.", "zero_point_term_to_add_eV": {"r²SCAN+rVV10": -0.02}}], "rate_constants": {"about": "log₁₀ of rates in s⁻¹ over one saddle at one site, by harmonic transition-state theory. Each takes its method's energies, and r²SCAN+rVV10's quantum vibrations of the atoms that the zero-point terms cover, with those under 50 cm⁻¹ raised to that. The spread is that of the methods with dispersion. It isn't the whole error, since tunnelling, other paths, anharmonic motion and the other atoms' entropy are left out. None is given where a barrier is too low for the theory, or from a molecule that the method binds by under 3kT. They haven't been checked against measurements, and aren't rates of growth or etching.", "tables": [{"of": "From the gas over the saddle. It's for a free site and an ideal gas at 1 Torr, and holds while adsorbed molecules mostly desorb again. None is given where they would mostly fill the site.", "rates": [{"celsius": 100, "log10_per_second": {"r²SCAN+rVV10": -19.6, "CCSD(T) on a cluster": -26.2, "HSE06-D3(BJ)": -23.0, "rev-vdW-DF2": -20.0, "RPBE": -29.6, "ωB97M-V on a cluster": -24.1}, "spread_in_decades": 6.6}, {"celsius": 200, "log10_per_second": {"r²SCAN+rVV10": -15.2, "CCSD(T) on a cluster": -20.3, "HSE06-D3(BJ)": -17.8, "rev-vdW-DF2": -15.5, "RPBE": -23.0, "ωB97M-V on a cluster": -18.7}, "spread_in_decades": 5.1}, {"celsius": 300, "log10_per_second": {"r²SCAN+rVV10": -12.3, "CCSD(T) on a cluster": -16.5, "HSE06-D3(BJ)": -14.5, "rev-vdW-DF2": -12.5, "RPBE": -18.8, "ωB97M-V on a cluster": -15.2}, "spread_in_decades": 4.2}, {"celsius": 400, "log10_per_second": {"r²SCAN+rVV10": -10.2, "CCSD(T) on a cluster": -13.8, "HSE06-D3(BJ)": -12.1, "rev-vdW-DF2": -10.4, "RPBE": -15.7, "ωB97M-V on a cluster": -12.7}, "spread_in_decades": 3.6}]}, {"of": "From the path's start over the saddle. The molecule can desorb instead, so this doesn't rank gases by how readily they react.", "rates": [{"celsius": 100, "log10_per_second": {"r²SCAN+rVV10": -18.3, "CCSD(T) on a cluster": -23.7, "HSE06-D3(BJ)": -21.4, "rev-vdW-DF2": -18.3, "RPBE": -23.3, "ωB97M-V on a cluster": -21.7}, "spread_in_decades": 5.4}, {"celsius": 200, "log10_per_second": {"r²SCAN+rVV10": -12.1, "CCSD(T) on a cluster": -16.3, "HSE06-D3(BJ)": -14.6, "rev-vdW-DF2": -12.1, "RPBE": -16.0, "ωB97M-V on a cluster": -14.8}, "spread_in_decades": 4.2}, {"celsius": 300, "log10_per_second": {"r²SCAN+rVV10": -8.0, "CCSD(T) on a cluster": -11.5, "HSE06-D3(BJ)": -10.1, "rev-vdW-DF2": -8.0, "RPBE": -11.3, "ωB97M-V on a cluster": -10.3}, "spread_in_decades": 3.5}, {"celsius": 400, "log10_per_second": {"r²SCAN+rVV10": -5.2, "CCSD(T) on a cluster": -8.2, "HSE06-D3(BJ)": -6.9, "rev-vdW-DF2": -5.2, "RPBE": -7.9, "ωB97M-V on a cluster": -7.1}, "spread_in_decades": 3.0}]}]}, "notes": ["A separate search over sites and conformers found no product of this equation alone that lies more than 0.05 eV below this path's.", "HSE06-D3(BJ)'s exact exchange is on VASP's coarser grid (PRECFOCK = Fast). "], "states": {"about": "All of these are r²SCAN+rVV10's, unless a key names another method. An atom's number is its place in the cell, and a bonded neighbour is any atom within about 1.3 times the sum of the covalent radii, which at a saddle can be a mere contact. Energies count from the surface before the step, with any arriving gas far away. An imaginary wavenumber is from DFT's curvature along a direction that the optimiser's model gave, so its size is roughly a lower limit. Stiff vibrations are the harmonic ones above 1300 cm⁻¹, of the atoms around the reacting bonds alone. A slab's gap and edges are those of the whole thin slab at its k-points, surface states and underside included, so they aren't the material's own. Where a molecule has no bound empty level, its LUMO is a state of its box. The dipole is the whole cell's, and is positive where its positive end is on top. Bader's charges are from VASP's smooth valence density, in basins that critic2 found, and in tests lay up to 0.23 e from those of our DFT code (about 6% of Si's, and 10% of H's). ", "in_order": [{"state": "the surface before the step", "is": "a minimum", "lengths_Å": {"H109–C113": 2.93, "O105–H109": 0.97, "Ge112–C113": 1.94}, "stiff_vibrations_per_cm": [1446, 1452, 3029, 3119, 3124, 3716], "bonded_neighbours_Å": {"O105": "H109 0.97, Si82 1.63", "H109": "O105 0.97", "Ge112": "O98 1.83, C121 1.94, C113 1.94, C117 1.94", "C113": "H114 1.09, H115 1.09, H116 1.09, Ge112 1.94"}, "bader_charges_e": {"O105": -1.48, "H109": 0.68, "Ge112": 1.74, "C113": -0.41}, "gap_eV": {"r²SCAN+rVV10": 6.0, "HSE06-D3(BJ)": 6.81}, "band_edges_from_the_vacuum_eV": {"r²SCAN+rVV10": {"highest_filled": -7.25, "lowest_empty": -1.25}, "HSE06-D3(BJ)": {"highest_filled": -7.91, "lowest_empty": -1.1}}, "dipole_e_Å": 0.23}, {"state": "the arriving gas", "is": "a molecule of NH₃", "lengths_Å": {"N125–H126": 1.01}, "stiff_vibrations_per_cm": [1663, 1665, 3449, 3570, 3574], "bonded_neighbours_Å": {"N125": "H127 1.01, H126 1.01, H128 1.01", "H126": "N125 1.01"}, "bader_charges_e": {"N125": -1.23, "H126": 0.41}, "homo_lumo_gap_eV": {"r²SCAN+rVV10": 6.21, "HSE06-D3(BJ)": 6.75}}, {"state": "the path's start", "is": "a minimum", "energy_eV": -0.7, "lengths_Å": {"Ge112–N125": 4.01, "H126–O105": 3.05, "H109–C113": 3.37, "N125–H126": 1.02, "O105–H109": 1.02, "Ge112–C113": 1.94}, "bonded_neighbours_Å": {"O105": "H109 1.02, Si82 1.61", "H109": "O105 1.02", "Ge112": "O98 1.81, C113 1.94, C117 1.94, C121 1.94", "C113": "H114 1.09, H115 1.09, H116 1.09, Ge112 1.94", "N125": "H127 1.01, H126 1.02, H128 1.02", "H126": "N125 1.02"}, "bader_charges_e": {"O105": -1.51, "H109": 0.66, "Ge112": 1.76, "C113": -0.42, "N125": -1.29, "H126": 0.46, "sum over the atoms from the gas": 0.08}, "gap_eV": {"r²SCAN+rVV10": 5.93, "HSE06-D3(BJ)": 6.69}, "dipole_e_Å": 0.48}, {"state": "the saddle", "is": "a saddle", "energy_eV": 1.59, "lengths_Å": {"Ge112–N125": 2.08, "H126–O105": 2.12, "H109–C113": 1.41, "N125–H126": 1.02, "O105–H109": 1.19, "Ge112–C113": 2.35}, "angles_deg": {"H126–N125–Ge112": 107, "C113–Ge112–N125": 79, "N125–H126–O105": 127, "H109–O105–H126": 73, "O105–H109–C113": 169, "Ge112–C113–H109": 71}, "imaginary_wavenumber_per_cm": 985, "bonded_neighbours_Å": {"O105": "H109 1.19, Si82 1.59", "H109": "O105 1.19", "Ge112": "O98 1.83, C121 1.95, C117 1.95, C113 2.35, N125 2.08", "C113": "H115 1.09, H114 1.10, H116 1.10, Ge112 2.35", "N125": "H127 1.01, H126 1.02, H128 1.03, Ge112 2.08", "H126": "N125 1.02"}, "bader_charges_e": {"O105": -1.52, "H109": 0.52, "Ge112": 1.88, "C113": -0.42, "N125": -1.3, "H126": 0.5}, "gap_eV": {"r²SCAN+rVV10": 5.07, "HSE06-D3(BJ)": 5.69}, "dipole_e_Å": 0.57}, {"state": "the path's end", "is": "a minimum", "energy_eV": -0.73, "lengths_Å": {"Ge112–N125": 1.86, "H126–O105": 1.01, "H109–C113": 1.09, "N125–H126": 1.73, "O105–H109": 2.61, "Ge112–C113": 4.48}, "bonded_neighbours_Å": {"O105": "H126 1.01, Si82 1.61", "H109": "C113 1.09", "Ge112": "O98 1.78, N125 1.86, C117 1.93, C121 1.93", "C113": "H114 1.09, H115 1.09, H109 1.09, H116 1.09", "N125": "H127 1.02, H128 1.02, Ge112 1.86", "H126": "O105 1.01"}, "bader_charges_e": {"O105": -1.51, "H109": 0.03, "Ge112": 1.91, "C113": -0.02, "N125": -1.4, "H126": 0.67}, "gap_eV": {"r²SCAN+rVV10": 5.81, "HSE06-D3(BJ)": 6.57}, "dipole_e_Å": 0.51}, {"state": "the surface after the step", "is": "a minimum", "lengths_Å": {"Ge112–N125": 1.86, "H126–O105": 1.01, "N125–H126": 1.75}, "stiff_vibrations_per_cm": [1568, 2914, 3441, 3540], "bonded_neighbours_Å": {"O105": "H126 1.01, Si82 1.61", "Ge112": "O98 1.78, N125 1.86, C117 1.93, C121 1.93", "N125": "H127 1.02, H128 1.02, Ge112 1.86", "H126": "O105 1.01"}, "bader_charges_e": {"O105": -1.51, "Ge112": 1.91, "N125": -1.4, "H126": 0.67}, "gap_eV": {"r²SCAN+rVV10": 5.83, "HSE06-D3(BJ)": 6.59}, "band_edges_from_the_vacuum_eV": {"r²SCAN+rVV10": {"highest_filled": -6.81, "lowest_empty": -0.99}, "HSE06-D3(BJ)": {"highest_filled": -7.52, "lowest_empty": -0.93}}, "dipole_e_Å": 0.54}, {"state": "the leaving gas", "is": "a molecule of CH₄", "lengths_Å": {"H109–C113": 1.09}, "bonded_neighbours_Å": {"H109": "C113 1.09", "C113": "H116 1.09, H114 1.09, H109 1.09, H115 1.09"}, "bader_charges_e": {"H109": 0.01, "C113": 0.01}, "homo_lumo_gap_eV": {"r²SCAN+rVV10": 9.67, "HSE06-D3(BJ)": 10.15}}]}, "structures": {"about": "Positions in Å of the reacting groups and the atoms that hold them, with the vacuum along +z. The slab is periodic in its plane, so two bonded atoms may be printed a cell apart. The minima and saddles are r²SCAN+rVV10's.", "the path's start": "Si82 3.34 2.78 12.80; O98 3.32 -1.46 13.88; O105 2.98 2.15 14.23; H109 3.74 1.73 14.74; Ge112 2.76 -2.04 15.51; C113 1.73 -0.55 16.20; H114 2.33 0.36 16.21; H115 0.86 -0.38 15.56; H116 1.38 -0.76 17.21; C117 1.70 -3.64 15.28; C121 4.40 -2.41 16.48; N125 5.14 1.19 15.46; H126 5.86 1.84 15.17; H127 5.16 1.15 16.47; H128 5.43 0.28 15.10", "the saddle": "Si82 3.28 2.76 12.80; O98 3.50 -1.42 13.93; O105 2.91 1.98 14.13; H109 2.78 1.58 15.24; Ge112 3.02 -0.71 15.54; C113 2.52 1.33 16.61; H114 3.15 2.19 16.89; H115 1.47 1.62 16.62; H116 2.64 0.62 17.44; C117 1.09 -0.97 15.40; C121 3.73 -1.89 16.92; N125 4.84 0.28 15.35; H126 4.72 1.01 14.65; H127 5.11 0.72 16.22; H128 5.57 -0.37 15.04", "the path's end": "Si82 3.36 2.72 12.80; O98 3.20 -1.31 13.71; O105 2.99 2.08 14.24; H109 2.50 2.31 16.79; Ge112 3.37 -1.34 15.48; C113 2.28 2.30 17.86; H114 2.82 3.11 18.35; H115 1.21 2.44 18.01; H116 2.58 1.35 18.30; C117 1.61 -1.04 16.22; C121 4.25 -2.99 15.95; N125 4.37 0.22 15.68; H126 3.58 1.41 14.71; H127 4.39 0.57 16.63; H128 5.34 0.05 15.39"}, "run_times": ["search for the lowest product with the learned potential PET-MAD and D3(BJ), 2 runs (128 to 129 atoms): 440 to 540 s each on 16 vCPUs (Intel Xeon).", "first guesses at the step's saddles with the learned potential PET-MAD and D3(BJ), 2 runs (128 to 129 atoms): 342 to 882 s each on 16 vCPUs (AMD EPYC, Intel Xeon).", "relaxations with a learned potential, and not DFT, 3 runs (123 to 128 atoms): 32 to 57 s each on one shared H100.", "checks of the proposed structures with the learned potential PET-MAD and D3(BJ), 3 runs (128 to 129 atoms): 46 to 235 s each on 8 vCPUs (AMD EPYC, Intel Xeon).", "search for the step's paths with the learned potential PET-MAD and D3(BJ) (128 atoms): 8,774 s on 16 vCPUs (AMD EPYC).", "searches for saddles and their ends with a learned potential, and not DFT, 3 runs (128 atoms): 42 to 232 s each on one shared H100.", "single points of a molecule or a capped cluster in HSE06-D3(BJ), ωB97M-V, r²SCAN+rVV10, in a triple-zeta basis, in PySCF, 7 runs (4 to 25 atoms): 7 to 150 s each on 8 vCPUs (AMD EPYC, Intel Xeon).", "CCSD(T) of a molecule or a capped cluster in a triple-zeta basis, with MP2 in a quadruple-zeta one, in PySCF, 5 runs (20 to 25 atoms): 314 to 1,798 s each on 16 vCPUs (AMD EPYC, Intel Xeon).", "CCSD(T) of a molecule or a capped cluster in a triple-zeta basis, with MP2 in a quadruple-zeta one, in PySCF, 2 runs (4 to 5 atoms): 7 s each on 8 vCPUs (AMD EPYC, Intel Xeon)."]}